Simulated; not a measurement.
{"formula": "Cr2Pd5Pt5", "space_group": "C2/m", "property": "orbital make-up of the electronic states", "method": {"name": "r²SCAN, with Löwdin's projections of the states", "program": "our DFT code", "known_error": "In our tests on 61 crystals, our DFT code and VASP agreed within 0.05 eV on a centre and 1 point on a share nine times in ten, but another choice of orbitals often changes a share by 10 to 60% of itself, and typically moves a centre by 0.1 eV, or by 0.3 for an early metal's d and 0.7 for a metal's p."}, "notes": ["Our DFT code projects the states on free atoms' orbitals, made orthogonal by Löwdin's method, and our own script averages over energy, so counts and shares are approximate.", "A shell's centre is the mean energy of the middle 80% of its filled states, over all its element's atoms, and its marks are the means around their 10% and 90% points. Its count includes its share of the bonds, so a formally empty shell has one too.", "Energies are from the Fermi level, and states are counted down to −12 eV, or −17 for Cr 3d. A shell may have gaps between its marks, so its centre is a mean and needn't be a level. Weight in a distant band can pull a mark far out, and the centre too.", "Densities of states are of both spins, and are converged to about 5%, except beside narrow peaks and in dips. Those at the Fermi level are averaged over about 0.1 eV, so beside a steep edge they take in its tail.", "The rest of the states lies in shells that aren't named, such as most elements' outer s, or in no orbital, as between the atoms. Most metals' empty p shells aren't projected on, so their neighbours' counts and shares take in part of that weight.", "These states are calculated without spin–orbit coupling, which would split Pt 5d.", "The remaining notes are on the crystal's structure and ground state.", "r²SCAN puts the magnetic metals Cr, Fe and Co too low in energy beside many of their compounds, so one that has been made can seem unstable, most of all where that element is among its competing phases.", "r²SCAN can give a metal moments that are too large, or that the real one lacks, and can choose the wrong order."], "values": {"filled_shells": {"Cr 3d": {"electrons_per_atom": 4.8, "centre_eV": -2.02, "lower_mark_eV": -4.9, "upper_mark_eV": -0.3}, "Pd 4d": {"electrons_per_atom": 9.3, "centre_eV": -2.92, "lower_mark_eV": -5.3, "upper_mark_eV": -0.8}, "Pt 5d": {"electrons_per_atom": 9.0, "centre_eV": -3.33, "lower_mark_eV": -5.5, "upper_mark_eV": -0.8}}, "states_at_the_fermi_level_per_eV_per_atom": 1.23, "mean_states_per_eV_per_atom_in_ranges_from_the_fermi_level": {"−1.5 to 0 eV": 1.35, "−0.3 to 0 eV": 1.29, "0 to 0.3 eV": 1.07, "0 to 1.5 eV": 0.51}, "shares_at_the_fermi_level_percent": {"Pt 5d": 39, "Pd 4d": 35, "Cr 3d": 20, "the rest": 6}, "states_at_the_fermi_level_per_eV_per_atom_of_its_element": {"Cr 3d": 1.49, "Pd 4d": 1.02, "Pt 5d": 1.15}}, "structure": {"cell": {"a": 11.698, "b": 3.879, "c": 8.757, "beta": 116.38}, "sites": [["Cr", "4i", 0.0844, 0, 0.7525], ["Pd", "2a", 0, 0, 0], ["Pd", "4i", 0.1653, 0, 0.4987], ["Pd", "4i", 0.2544, 0, 0.2526], ["Pt", "2d", 0, 0.5, 0.5], ["Pt", "4i", 0.3321, 0, 0.9989], ["Pt", "4i", 0.4216, 0, 0.7497]], "relaxed_in": "r²SCAN", "starting_structure": "a calculated one from the Alexandria database"}, "ground_state": {"method": "r²SCAN", "program": "our DFT code", "energy_above_hull_meV_per_atom": 22, "magnetic_order": "antiferromagnetic"}, "notes_on_the_results": {"notes": ["Within 1.5 eV of the Fermi level the density of states, per eV and atom and averaged over about 0.1 eV, is highest (1.60) at the lower end of that range. Within 1.5 eV of the Fermi level it is lowest (0.25) at +0.90 eV."]}, "run_times": {"this_property": ["Our DFT code, r²SCAN single point with density of states (24 atoms, 10×10×10 k-mesh, 18×18×18 k-mesh for the density of states, spin-polarised): 39 min on 32 vCPUs (Intel Xeon)."]}}